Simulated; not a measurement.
{"formula": "Mg2AgZn3", "space_group": "Fmmm", "property": "optical response and colour of a metal", "method": {"name": "r²SCAN", "program": "dft", "known_error": "In our tests on 21 metals, its reflectance near 633 nm missed the measured one by 4 percentage points in the median, but by 19 to 28 in copper, TiN and AuAl₂, and in an earlier test by 38 in VN."}, "notes": ["The spectrum is that of independent particles, without local fields or spin–orbit coupling. The free electrons' damping isn't calculated, but taken as 0.1 eV. The transitions between bands are smeared by 0.1 eV, and their lifetimes, which would smooth peaks and dips, are left out.", "A reflectance is a flat surface's at normal incidence, and the colour is that of its mirror reflection in daylight. They and ε are means over polarisations. The film is free-standing and has that mean ε, and the sunlight is AM1.5G. The sphere is far smaller than the wavelength, and a value for a range is a mean over photon energy. The dip is the lowest clear local minimum from 390 to 750 nm, and its place is only rough.", "The lowest plasmon is taken as the first energy at which ε₁ rises through zero with an ε₂ under 2, or under 5 if that zero is sharp. The strongest peak of energy loss can lie far higher. Over 8 eV ε₁ often grazes zero, so the plasmon can be many eV wide, and another zero could have counted. Its energy hasn't been tested against measurement."], "values": {"unscreened_plasma_energy_of_free_electrons_eV": 7.19, "polarisation_of_plasmon_and_onset": "none, as they are those of the mean ε", "lowest_plasmon_eV": 10.94, "interband_onset_eV": null, "reflectance_percent": {"450 nm": 80, "550 nm": 75, "633 nm": 69, "650 nm": 68}, "permittivity_at_633_nm": {"ε1": -13, "ε2": 29}, "dip_in_reflectance": {"wavelength_nm": 700, "reflectance_percent": 66}, "interband_ε2": {"0.5 eV": 120, "0.75 eV": 71, "1 eV": 38, "1.25 eV": 21, "1.5 eV": 16, "2 eV": 28, "3 eV": 8.6, "5 eV": 1.6}, "plasmonic_quality_−ε1/ε2_at_633_nm": 0.44, "colour_CIELAB": {"L*": 89, "a*": -2, "b*": -4, "C*": 4}, "sunlight_absorbed_by_an_opaque_piece_percent": 21, "daylight_through_a_10_nm_film_percent": 13, "width_of_hyperbolic_range_eV": 0.0, "absorption_of_a_small_sphere_in_water_um2_per_um3": {"400 to 700 nm": 8.1, "700 to 1350 nm": 3.1}, "mean_interband_ε2_from_800_to_2500_nm": 48}, "structure": {"cell": {"a": 5.948, "b": 8.863, "c": 15.352}, "sites": [["Mg", "8f", 0.25, 0.25, 0.25], ["Mg", "8g", 0.2491, 0, 0], ["Ag", "8i", 0, 0, 0.1666], ["Zn", "8i", 0, 0, 0.3365], ["Zn", "16m", 0, 0.2455, 0.4183]], "relaxed_in": "r²SCAN", "starting_structure": "a calculated one from the Alexandria database"}, "ground_state": {"method": "r²SCAN", "program": "dft", "energy_above_hull_meV_per_atom": 62, "magnetic_order": "none"}, "notes_on_the_results": {"notes": ["With the transitions between bands, the lowest plasmon lies at 10.94 eV, where the mean ε₁ rises through zero and ε₂, with the free electrons' part, is 0.79.", "Up to 8 eV, the mean ε₂ of the transitions between bands has a local peak of 28 at 2.0 eV. It is already over 1 at 0.3 eV, the lowest energy that is looked at, so no onset is given. A clear window, in which it stays under 1 just above the plasmon, is looked for only where the plasmon lies under 5 eV.", "At 633 nm, by axis, ε is −24 + 22i along a, −6.4 + 32i along b and −7.2 + 32i along c. Depending on the polarisation, it reflects 78% along a, 65% along b and 65% along c, a contrast of 14 points by the unrounded values.", "Between 0.5 and 5 eV, a small sphere of it in water absorbs with its most prominent peak at 1.68 eV, where its cross-section for each volume is 7.2 μm² per μm³ and ε is −6.0 + 19i for the polarisation that absorbs most. By 5 eV that cross-section has risen further, to 206. The sphere's plasmon needs ε₁ near −3.5 and a small ε₂.", "The remaining notes are on the crystal's structure and ground state.", "The crystal lies 62 meV per atom above another structure of this formula, one from Alexandria in space group R-3m."]}, "run_times": {"this_property": ["r²SCAN single point with independent-particle optics (12 atoms, 300 k-points, 150-point k-mesh for the optics, 139 bands, k·p interpolation between the k-points): 3.4 min on 4 vCPUs (Intel Xeon)."]}}